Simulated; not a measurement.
{"film": "Ru", "face": "Ru(0001)", "precursor": "Ru3(CO)12", "co_reactants": ["chd"], "abbreviations": {"chd": "1,3-cyclohexadiene, C6H8", "C6H6": "benzene, C6H6"}, "about": "A calculated cycle of thermal atomic layer deposition (ALD), in growth on one face of the film itself, so it says nothing of nucleation on another material. Its values are calculated, and use a measurement only where they say so. The precursor and the process may never have been tried, and volatility wasn't calculated. * marks an adsorbed species, (g) a gas and (s) a solid. Formulas show which atoms are joined, and no multiple bonds.", "caveat": "In rev-vdW-DF2's tests of this slab with Cl, CO and an adatom, a finer k-mesh than the energies' moved an energy of adsorption by up to 0.01 eV (0.5%), a wider cell (where the site was the same) by 0.01 eV (0.6%), and more held layers by 0.07 eV (3.3%), where the percentages are of those energies' mean size.", "series": ["Thermal ALD on Ru(0001) with chd, in which the metal's precursor changes", "Thermal ALD on Ru(0001) from Ru3(CO)12, in which the co-reactant changes", "Thermal ALD from Ru3(CO)12 and chd, in which the film or its face changes"], "conditions": "Ru3(CO)12 at 10 Pa for 2 s, then chd at 100 Pa for 10 s, each followed by 5 s in vacuum. Single Ru(CO)4 units are in equilibrium with larger molecules, which are taken to land as such units with no barrier.", "method": {"slab": "The slab was cut from the crystal at rev-vdW-DF2's lattice (a = 2.711, c = 4.276 Å), and is 6.4 Å thick, with its lowest 50% of atoms held.", "dft": "Plane-wave PAW DFT in our DFT code. Each adsorbed fragment and each step was calculated alone on a slab about 11 to 14 Å wide. Learned potentials proposed poses and paths, and rev-vdW-DF2 gave the structures and the adsorbates' harmonic vibrations. r²SCAN+rVV10, optB88-vdW and RPBE are single points on those. optB88-vdW is close kin to rev-vdW-DF2, so their agreement shows little. RPBE has no dispersion, and can leave a molecule unbound on those structures, which acts as a false barrier to its landing, so its kinetics means little for bulky precursors.", "network": "The steps were listed by rule: the loss of each ligand, the scissions of small fragments, chosen transfers of H and of ligands, and the ways to volatile products. A step outside that list may be faster. A metal complex or silane that any of our cycles doses is taken only in the pose in which it lands, even where a step makes it on the face. Some have a form that is lower by 0.2 to about 2 eV, so such a step can be far too slow. A larger ligand breaks down only by the one or two routes that a rough search with the learned potential PET-MAD found easiest, and takes H in one order. That choice matters: for one Ru precursor, adding other cycles' carbon fragments cut the growth 7 to 600 times, and the precursor's own deposition thousands of times.", "rates": "Harmonic transition-state theory, on the adsorbates' own modes less a saddle's lowest, with those under 50 cm⁻¹ raised to that, and ideal gases with their full entropy. There's no tunnelling, and equivalent paths count once. Diffusion and a molecule's landing in its adsorbed state are assumed to have no barrier. An atom joins or leaves a solid, with no barrier, as a bare adatom. On a flat face a lone one usually lies well above the solid, so the last ligand may leave more easily at a real step or island. A metal atom can also do so with one of the face's O, as at a kink, and in a further run with one halogen. Either can give etching, which may or may not be real. Where DFT's layers of a compound film's own elements, or of Al or Zn, gather into islands, atoms also pass straight between those and the solids, which can speed etching as well as growth, though a step's values are a lone adatom's. Other atoms first have to leave theirs.", "simulation": "Our own mean-field rate equations, with 15 sites a nm² and nothing fitted to measurements, ran from the clean face for up to 100 cycles. Residues can go on building up for thousands, so even a growth that isn't marked as still changing may later fall, or stop. By-products never return, one with a metal, Si or B but no C or H leaves no faster than its vapour pressure in that functional allows (where it isn't also a reactant, and the calculated solids and 100 Pa of O2 can make it up; RPBE's is often many powers of ten above the others', and can give false etching), and the face keeps its structure. In a cycle, residues stay on top and block the face, and a solid that their chemical potentials favour is only noted. The precursor was also run by itself, on the steps that all its cycles on this face share, and once more with its metal's carbides, nitrides, oxides and phosphides free to grow and one atomic layer of the film within reach. Any carbon of its own can also become graphite, with no barrier, in a third such run, and in no other. In those three its own O, and its N except on a nitride, are crowded as its other fragments are. No other solid has a surface of its own, so the model can miss the growth of an oxide that ends a real window. The cycles ended sooner only where they repeated exactly, or were very slow to integrate. Any others are marked as still changing if their deposit varied by over 5% plus 0.005 atoms a nm² in the last 30, unless they swing. A swing's mean can depend on the time steps. Bare foreign adatoms that are under 1e-20 a site name no solid, unless the face also holds islands of them, or bare carbon chains.", "crowding": "A fragment's binding weakens as in DFT's layers of it, or of one with the same two or more atoms other than H, and steeply beyond the densest, which a small cell can make too sharp for a large ligand. Any other, and NH3, is raised by the layer's spreading pressure times its van der Waals footprint, and if it's volatile by at most its binding. Any attraction in DFT's layers is left out, unless single atoms gather into islands. A gas with a calculated vapour pressure counts as volatile above 1e-4 Pa, a sharp switch that can itself start or stop the growth. Only this cycle's own layers lend their curves, so another cycle on this face may crowd the same fragment differently. A molecule that may lie on top of the layer takes almost no room, so one that evaporates slowly can pile up past a layer. A metal complex's saddle is raised as its reactants are, and any other by the mean of its two sides. There are no hydrogen bonds between unlike species, so NH3 and H2O are hindered too much. In 5678 of our rev-vdW-DF2 calculations of a fragment or a saddle in a layer of another, made after this rule was chosen, the mean rise was 0.52 eV, and 0.80 eV by this rule, whose mean error was 0.50 eV (77% of the rises' mean size). 40% of those layers were of O, CO, Cl or F, and 75% on pure metals. A full layer can jam, since a step's products need their whole size in it, which can give a false lack of growth. Growth can be very sensitive to those sizes: making one residue 7% smaller cut one cycle's a hundredfold, and giving fragments that differ only in H their own sizes, in place of one, moved some onsets by over 200 K, in several functionals alike. The model also assumes that H crowds only H, that bare metal atoms crowd only each other, that a co-reactant's own O, N, halogen, Si, B, Al or Zn species crowd only each other (but for O beside a halide or oxide precursor), and that all the rest crowd each other. In DFT's layers those groups do crowd each other. The assumption stands in for a real layer's defects and for reactions on top of it, so the groups' amounts can add up to more than a real face holds. One further run has a single group. Where a layer was calculated in two cells, and its lone fragment binds more strongly in the wider one than in the narrower, that gain is left out, as is any smaller repulsion."}, "checks_against_measurements": ["This model missed our pass mark against published processes (70% of each outcome right, and temperatures within 50 K, better than guessing their median and 75% in order). So did an earlier version, whose cases guided its changes. It ran at its own doses, on flat faces, and is fitted to no case, but wasn't built blind to any. Growth counted, self-limited or not, at any temperature that the paper tried, unless one foreign solid stayed favoured. The figures are rev-vdW-DF2's. Its new cases are too few for a pass. Of 6 processes that grew the metal, it grew it in 3, but all of those are just old cases with one more dose. In 6 that grew an oxide or a nitride, it grew no metal, but nothing else either. For 7 precursors, its temperatures of decomposition were a mean 219 K from the published ones (42% of the absolute temperature; +162 K with its sign), or 120 K (23%; +40 K) if their carbon can become graphite, against 85 K for guessing their median. Many of the published ones are only upper bounds, and one is disputed. On the old cases, which are no test of the changes, it grew the metal in 19 of the 24 that did (RPBE in 4, and rev-vdW-DF2 in 2 if every adsorbate crowds every other), and wrongly in 3 of the 11 that didn't. It was off by 78 K (16%; +58 K) in 18 lowest reported temperatures of growth, against 47 K for guessing, and by 267 K (50%; +255 K) in 8 of decomposition, or 126 K (24%; +37 K) with graphite, against 86 K. Temperatures outside 50 to 650 °C count as those ends, and without graphite 9 of the 15 precursors didn't decompose below 650 °C. Most of the processes that grew the metal burn the ligands of Ru, Rh or Ir, and none confirms the model's growth from a chloride, or of a silicide or an aluminide.", "Against the tabulated enthalpies of 26 whole reactions of 12 precursors (halides, carbonyls and RuO₄), for each molecule of precursor, the mean absolute error was 1.57 eV (47% of the mean size) in rev-vdW-DF2, 1.59 (47%) in r²SCAN+rVV10, 1.94 (57%) in optB88-vdW and 1.76 (52%) in RPBE. Every one was too far uphill in every method, so the methods' spread doesn't show this error. VASP repeated three of them in all but RPBE, and was a further 0.05 to 0.36 eV uphill (2% to 13% of the error). In rev-vdW-DF2, 93 differences between them of over 0.3 eV (5.1 on average) were 15% off, and 95% had the right sign. So rev-vdW-DF2 missed our pass mark (0.5 eV and 15%). For 3 that burn two precursors' ligands, the mean absolute error was 5.53 eV (8.9% of the mean size) in rev-vdW-DF2, 4.46 (7.1%) in r²SCAN+rVV10, 5.67 (9.1%) in optB88-vdW and 4.88 (7.8%) in RPBE. So rev-vdW-DF2 missed our pass mark (the same).", "Against 15 barriers of small molecules on Ru, Rh, Ir and NiAl, derived from measurements (three are those of functionals that match molecular beams, one of them RPBE), the mean absolute error was 0.41 eV (46% of the mean size) in rev-vdW-DF2, 0.50 (55%) in r²SCAN+rVV10, 0.35 (39%) in optB88-vdW and 0.16 (18%) in RPBE. On average rev-vdW-DF2 put the 7 from the gas 0.56 eV (77%) too low, the 5 splittings on the surface 0.29 eV (31%) too low and the 3 recombinations 0.28 eV (22%) too high. In rev-vdW-DF2, 29 differences between them of over 0.2 eV (0.87 on average) were 58% off, and 86% had the right sign. So rev-vdW-DF2 missed our pass mark (0.2 eV and 25%, with differences under 50% off and 85% right in sign). RPBE met it. Trends between faces are barely tested. No measured case had a halogen, a precursor or a large ligand, or was on Mo or a silicide.", "Against 9 binding energies of H, O and small molecules on Ru, Rh and Ir, derived from measurements, the mean absolute error was 0.33 eV (29% of the mean size) in rev-vdW-DF2, 0.49 (43%) in r²SCAN+rVV10, 0.33 (29%) in optB88-vdW and 0.29 (25%) in RPBE. In rev-vdW-DF2, all of them were too strong. RPBE's error is mostly that of NH₃ and two alkanes, which it binds too weakly or not at all. In rev-vdW-DF2, 7 differences between them of over 0.2 eV (0.61 on average) were 25% off, and 100% had the right sign. So rev-vdW-DF2 missed our pass mark (0.2 eV and 25%, with differences under 50% off and 85% right in sign). Trends between faces are barely tested. No measured case had a halogen, a precursor or a large ligand, or was on Mo or a compound."], "this_network": {"fragments": 65, "steps": {"with a saddle": 83, "with no saddle on their lowest proposed path": 2, "with an estimated top": 1}, "layers": 10}, "how_steps_are_given": "Each functional's list is the reaction energy and the barrier (electronic, in eV), and log10 of the rate constant per second at 200, 300 and 400 °C. All are for the bare face, and count from reactants that lie apart, so crowding changes them. A rate is the constant times each reactant's coverage, and a landing's is for one site at its dose's pressure. The bonds and the prefactor are rev-vdW-DF2's, and the prefactor goes with the electronic barrier at 300 °C. The lists of fastest steps rank only scissions, chosen transfers and desorption, and not additions or most other reverse steps, which may be faster.", "cycle": {"simulation": "rev-vdW-DF2's at 75 °C", "outcome": "unlimited growth", "its last cycle's balance for each Ru atom, to two figures, without traces but with side reactions, which an endless supply of gas can make huge": "0.33 Ru3(CO)12(g) + 2.3e+07 chd(g) → Ru(s) + 0.55 cyclo[CH2CH2CH2CH2CHCH](g) + 2.3e+07 C6H6(g) + 4 CO(g) + 2.3e+07 H2(g)", "doubt": "For its gases to leave at 75 °C, the model's crowding has to weaken their binding: C6H6's by at least 1.2 eV. On a real face they may stay, or react in another way.", "route": "One closed route along that cycle's net flows, for one unit of Ru. Others run beside it, so its net reaction needn't be the balance. On balance this route takes up no chd.", "net": {"reaction": "1/3 Ru3(CO)12(g) → Ru(s) + 4 CO(g)", "electronic energy, and free energy at 200, 300 and 400 °C with each gas at 1 bar, in eV": {"rev-vdW-DF2": [3.2, 0.4, -0.13, -0.66], "r²SCAN+rVV10": [3.44, 0.64, 0.11, -0.41], "optB88-vdW": [3.18, 0.38, -0.15, -0.68], "RPBE": [2.75, -0.05, -0.58, -1.11]}, "agreement": "The functionals disagree on the sign at 300 °C, where they differ by up to 0.69 eV, or 285% of its mean size.", "by_other_methods": {"about": "Enthalpy at 298 K, partly from measurement. The gases and the solid's free atoms are in each method, in Gaussians, with rev-vdW-DF2's vibrations. The atoms condense by their elements' measured enthalpies of sublimation (CRC Handbook, 2000), and a compound forms from its elements in rev-vdW-DF2. It has no spin–orbit coupling, whose lowering of a heavy atom would put deposition further downhill. No rate or simulation uses it. Against the tabulated enthalpies of 12 reductions of gaseous halides and oxides by H₂, the mean absolute error was 0.46 eV (20% of the mean size) in ωB97M-V, 0.55 (23%) in ωB97M(2) and 0.35 (15%) in CCSD(T). So ωB97M-V missed our pass mark (0.5 eV and 15%). On the 26 reactions by which the slabs' methods were checked, the mean absolute error was 0.72 eV (21% of the mean size) in ωB97M-V, 0.85 (25%) in ωB97M(2) and 0.32 (9.4%) in CCSD(T). On the 3 that burn ligands, the mean absolute error was 1.68 eV (2.7% of the mean size) in ωB97M-V, 1.68 (2.7%) in ωB97M(2) and 0.32 (2.1%) in CCSD(T) (on the 1 that gave a value). No scored case had Rh or Ir.", "enthalpy_at_25_°C_eV": {"ωB97M-V": 1.38, "ωB97M(2)": 2.49}}}, "doses": [{"dose": "Ru3(CO)12", "sum": "1/3 Ru3(CO)12(g) + 4 CO* → Ru(CO)4* + 4 CO(g)", "steps": [{"step": "Ru3(CO)12(g) → 3 Ru(CO)4*", "times": "1/3", "rev-vdW-DF2": [-8.9, 0.0, 3.5, 3.4, 1.7], "r²SCAN+rVV10": [-10.4, 0.0, 3.5, 3.5, 3.3], "optB88-vdW": [-8.04, 0.0, 3.5, 3.4, 1.8], "RPBE": [-4.17, 0.0, -3.2, -6.9, -9.4]}, {"step": "CO* → CO(g)", "times": "4", "rev-vdW-DF2": [2.03, 2.03, -5.3, -1.7, 0.8], "r²SCAN+rVV10": [2.22, 2.22, -7.3, -3.4, -0.6], "optB88-vdW": [1.99, 1.99, -4.8, -1.3, 1.1], "RPBE": [1.65, 1.65, -1.2, 1.7, 3.7], "log10_prefactor": 16.2}]}, {"dose": "chd", "sum": "Ru(CO)4* → Ru(s) + 4 CO*", "steps": [{"step": "Ru(CO)4* → Ru(CO)3* + CO*", "rev-vdW-DF2": [-0.49, 0.24, 11.0, 11.5, 11.9], "r²SCAN+rVV10": [-0.46, 0.36, 9.8, 10.5, 11.0], "optB88-vdW": [-0.59, 0.1, 12.5, 12.8, 12.9], "RPBE": [-0.72, 0.0, 13.0, 13.1, 13.1], "bonds_at_the_saddle": "Ru–O 2.75 Å", "log10_prefactor": 13.6}, {"step": "Ru(CO)3* → Ru(CO)2* + CO*", "note": "Its top isn't a converged saddle, but is held where a learned potential's was.", "rev-vdW-DF2": [-0.11, 0.21, 11.0, 11.3, 11.6], "r²SCAN+rVV10": [-0.18, 0.24, 10.7, 11.1, 11.4], "optB88-vdW": [-0.08, 0.23, 10.8, 11.2, 11.5], "RPBE": [-0.05, 0.26, 10.4, 10.9, 11.2], "log10_prefactor": 13.2}, {"step": "Ru(CO)2* → Ru(CO)* + CO*", "rev-vdW-DF2": [0.18, 0.41, 9.1, 9.9, 10.5], "r²SCAN+rVV10": [0.25, 0.51, 8.0, 9.0, 9.7], "optB88-vdW": [0.07, 0.33, 10.0, 10.6, 11.1], "RPBE": [-0.23, 0.13, 12.1, 12.4, 12.6], "bonds_at_the_saddle": "Ru–O 3.27 Å", "log10_prefactor": 13.5}, {"step": "Ru(CO)* → Ru* + CO*", "rev-vdW-DF2": [-0.19, 0.27, 10.0, 10.5, 10.9], "r²SCAN+rVV10": [-0.21, 0.27, 9.9, 10.5, 10.8], "optB88-vdW": [-0.22, 0.26, 10.1, 10.5, 10.9], "RPBE": [-0.22, 0.31, 9.6, 10.2, 10.6], "bonds_at_the_saddle": "Ru–C 2.84 Å", "log10_prefactor": 12.9}, {"step": "Ru* → Ru(s)", "reaction_energy_eV": {"rev-vdW-DF2": -1.34, "r²SCAN+rVV10": -1.37, "optB88-vdW": -1.26, "RPBE": -1.24}}]}]}, "competing_reactions": {"fastest_steps_of_each_reactant_and_ligand": {"Ru(CO)4*": [{"step": "Ru(CO)4* → Ru(CO)3* + CO*", "values": "as above"}, {"step": "Ru(CO)4* → Ru(CO)4(g)", "rev-vdW-DF2": [4.19, 4.19, -25.0, -17.3, -11.9], "r²SCAN+rVV10": [4.85, 4.85, -32.2, -23.2, -16.9], "optB88-vdW": [3.91, 3.91, -22.1, -14.8, -9.8], "RPBE": [2.11, 2.11, -3.0, 1.0, 3.7], "log10_prefactor": 19.5}], "chd*": [{"step": "chd* → cyclo[CH2CHCHCHCHCH]* + H*", "rev-vdW-DF2": [-0.78, 0.02, 13.0, 13.1, 13.1], "r²SCAN+rVV10": [-0.83, 0.02, 13.0, 13.1, 13.1], "optB88-vdW": [-0.72, 0.09, 13.0, 13.1, 13.1], "RPBE": [-0.64, 0.1, 12.9, 12.9, 13.0], "bonds_at_the_saddle": "C–H 1.39 Å", "log10_prefactor": 13.2}, {"step": "chd* → chd(g)", "rev-vdW-DF2": [2.48, 2.48, -8.4, -3.8, -0.6], "r²SCAN+rVV10": [2.89, 2.89, -12.8, -7.4, -3.7], "optB88-vdW": [2.29, 2.29, -6.4, -2.1, 0.8], "RPBE": [0.72, 0.72, 10.3, 11.7, 12.6], "log10_prefactor": 18.0}], "CO*": [{"step": "CO* → CO(g)", "values": "as above"}, {"step": "CO* → C* + O*", "rev-vdW-DF2": [-0.25, 2.03, -8.7, -5.1, -2.5], "r²SCAN+rVV10": [-0.44, 2.07, -9.1, -5.4, -2.8], "optB88-vdW": [-0.18, 2.13, -9.8, -5.9, -3.2], "RPBE": [0.21, 2.42, -12.9, -8.5, -5.4], "bonds_at_the_saddle": "C–O 1.77 Å", "log10_prefactor": 12.8}]}, "the_precursor_alone": {"about": "One dose and purge of the precursor on the clean face at 400 °C, in rev-vdW-DF2's simulation.", "gases_given_off_less_taken_up_per_nm2": {"CO(g)": 560000, "Ru(CO)4(g)": -140000, "Ru3(CO)12(g)": -1600}, "left_on_each_nm2": {}, "one_of_its_routes": "Ru(CO)4(g) → Ru(s) + 4 CO(g)", "steps": [{"step": "Ru(CO)4(g) → Ru(CO)4*", "rev-vdW-DF2": [-4.19, 0.0, 0.7, 2.8, 3.7], "r²SCAN+rVV10": [-4.85, 0.0, -1.1, 1.3, 2.9], "optB88-vdW": [-3.91, 0.0, 0.6, 2.7, 3.7], "RPBE": [-2.11, 0.0, 3.7, 3.7, 3.7]}, {"step": "Ru(CO)4* → Ru(CO)3* + CO*", "values": "as above"}, {"step": "Ru(CO)3* → Ru(CO)2* + CO*", "values": "as above"}, {"step": "Ru(CO)2* → Ru(CO)* + CO*", "values": "as above"}, {"step": "Ru(CO)* → Ru* + CO*", "values": "as above"}, {"step": "CO* → CO(g)", "times": "4", "values": "as above"}, {"step": "Ru* → Ru(s)", "values": "as above"}]}, "by_thermodynamics": {"about": "Each reactant's most favourable overall reaction by itself or with the film, whatever its rate, among the calculated solids and this network's gases, by rev-vdW-DF2's free energy at 300 °C.", "Ru3(CO)12": {"reaction": "Ru3(CO)12(g) → 3 Ru(s) + 6 C(s) + 6 CO2(g)", "electronic energy, and free energy at 200, 300 and 400 °C with each gas at 1 bar, in eV": {"rev-vdW-DF2": [-5.62, -7.98, -8.47, -8.93], "r²SCAN+rVV10": [-5.62, -7.99, -8.47, -8.94], "optB88-vdW": [-5.04, -7.4, -7.89, -8.35], "RPBE": [-4.58, -6.95, -7.43, -7.9]}, "agreement": "The functionals agree on the sign at 300 °C, where they differ by up to 1.04 eV, or 13% of its mean size."}, "chd": {"reaction": "chd(g) → 4 C(s) + 2 CH4(g)", "electronic energy, and free energy at 200, 300 and 400 °C with each gas at 1 bar, in eV": {"rev-vdW-DF2": [-2.61, -3.19, -3.29, -3.38], "r²SCAN+rVV10": [-2.76, -3.33, -3.44, -3.53], "optB88-vdW": [-2.65, -3.22, -3.32, -3.42], "RPBE": [-2.14, -2.71, -2.81, -2.91]}, "agreement": "The functionals agree on the sign at 300 °C, where they differ by up to 0.63 eV, or 20% of its mean size."}}, "decomposition_in_the_gas": {"method": "Single points in Gaussian bases in our DFT code, on PBE0-D3(BJ) structures, for the single steps that a search with the learned potential OrbMol-v2 found likeliest. Saddles have transition-state theory's rates, and bonds that break without one a ceiling, from rejoining at every collision. The rates are for 10 Pa of the vapour in 100 Pa of N2, and are forward ones alone, so less is lost where the products rejoin. Surfaces, chains and routes of several steps aren't counted, and can be far faster. Against 5 measured rates of silanes' and aluminium alkyls' eliminations at high pressure, the rates were off by a mean factor of 18.1 in ωB97M-V, 19.8 in PBE0-D3(BJ) and 86.0 in r²SCAN-D4. As free-energy barriers, in ωB97M-V, 8 differences between them of over 0.2 eV (0.68 on average) were 29% off, and 100% had the right sign. So ωB97M-V missed our pass mark (tenfold, with differences under 50% off and 85% right in sign). No transition metal's rate was checked, nor the slowing at low pressure. These rates aren't in the simulation.", "Ru3(CO)12": {"fastest_at_400_°C": "Ru(CO)4 → Ru(CO)3 + CO", "log10 of a ceiling on the calculated channels' forward rate per second at 200, 300 and 400 °C": {"ωB97M-V": [-1.8, 1.8, 3.9], "PBE0-D3(BJ)": [0.5, 3.7, 4.4], "r²SCAN-D4": [1.1, 4.1, 5.3], "ωB97M(2)": [-1.0, 2.4, 4.8]}, "notes_on_the_results": {"doubts": ["The splitting of Ru3(CO)12 isn't counted as decomposition. In ωB97M-V, under 0.1% of the formula units in 10 Pa are single Ru(CO)4 at 100 °C, and 94.7% at 400 °C. The total lacks their reactions with each other, and the oligomers' own channels, but for a neutral ligand's loss."]}}, "chd": {"fastest_at_400_°C": "chd → cyclo[CH2CHCHCHCHCH] + H", "doubts": ["A molecule with a ring or a multiple bond often falls apart fastest by a shift of hydrogen, a retro-ene step or its ring's opening, which the total lacks."], "log10 of a ceiling on the calculated channels' forward rate per second at 200, 300 and 400 °C": {"ωB97M-V": [-17.9, -11.9, -7.6], "PBE0-D3(BJ)": [-15.8, -10.2, -6.2], "r²SCAN-D4": [-14.8, -9.3, -5.4], "ωB97M(2)": [-18.4, -12.3, -7.9], "CCSD(T)": [-18.5, -12.3, -8.0]}}}}, "simulated_growth": {"about": "Simulated every 25 °C. Growth is the metal's atoms a nm² in the last cycle, and counts from 0.15. It's unlimited, as in chemical vapour deposition, if it's over 30 or if a dose of the precursor by itself still deposits over a quarter as much after 200 to 1,900 s of it, on the shared steps, which lack any traps or routes that this cycle's add. That deposit may then still be changing, by tenfold or more. What one reactant deposits otherwise is named at about that share, and etching is a net loss of the metal. Such rates assume an endless supply of gas. Self-limited growth needn't be saturated, since the cycle may clear the residues that stop a reactant by itself. A window is where growth is self-limited, the metal's share of the deposit is within 9 at.% of the film's, the precursor doesn't go on depositing with its residues, and no foreign solid is named. One is named only if it's favoured at the end of every dose (in unlimited growth, of the precursor's), among the elements and the incomplete set of compounds, nearly all binary, that were calculated. The face also has to hold over one atom a nm² of each of its foreign elements, even if only in whole ligands, so a solid may be favoured within a window too. Of several, the one that gains most for each of its atoms is named, though another may be more stable. All four functionals put every checked deposition from a halide, a carbonyl or RuO4 too far uphill, by about half of its enthalpy's mean size, so a lack of growth, or etching, may be false even where they agree.", "doubt": "The precursor's carbon has no sink in the model's main runs, so any that stays shuts the face, and limits the growth by assumption. A lack of deposition by the precursor alone, or a window's upper end, is therefore no sign that it's stable. In the other limit, if its carbon can also become graphite with no barrier, which may be too easy, the precursor alone first goes on depositing at 100 °C in rev-vdW-DF2. Only bare C atoms and chains become graphite, so any other fragments can jam the face, and delay that by over 100 K. ", "rev-vdW-DF2": {"outcomes": {"50 °C": "no growth of Ru", "75 °C": "unlimited growth", "100 to 350 °C": "unlimited growth, with solid C favoured", "375 °C": "no growth of Ru, with solid C favoured", "400 to 600 °C": "unlimited growth, with solid C favoured", "625 to 650 °C": "the equations couldn't be integrated"}, "°C": [100, 150, 200, 250, 300, 350, 400], "Ru in a cycle": [0.23, 3.6, 68, 370, 1.3, 0.39, 2.0], "Ru from the precursor alone, with no sink for its carbon": [1.7, 39, 1200, 18000, 160000, 190000, 140000], "Ru from the precursor alone, if its residues can form solids, and its carbon graphite, with no barrier": [1.7, 39, 1200, 18000, 160000, 190000, 140000], "still_changing_in_the_last_cycle": "100, 225 to 325, 375 and 450 to 500 °C", "C left in broken ligands by its first dose": [0, 0, 0, 0, 0, 0, 0], "at_50_°C_where_the_cycles_give_no_growth": {"left_on_each_nm2": {"H*": 9.5, "CO*": 5.3, "Ru(CO)4*": 1.8}, "most_limiting_step": "CO* → CO(g), in the dose and purge of Ru3(CO)12. Its barrier on the bare face is 2.03 eV. Made ten times faster both ways, it raises the growth a few cycles later from 0.013 to 0.066, the most of 8 tried that pile up no residue. Over the last 20 of 200 more cycles the mean growth is 0.079 with that haste, and 0.013 without."}}, "r²SCAN+rVV10": {"outcomes": {"50 to 100 °C": "no growth of Ru", "125 to 625 °C": "unlimited growth, with solid C favoured", "650 °C": "the equations couldn't be integrated"}, "°C": [100, 150, 200, 250, 300, 350, 400], "Ru in a cycle": [0.15, 0.6, 20, 290, 1000, 110, 7.2], "Ru from the precursor alone, with no sink for its carbon": [0.059, 4.5, 86, 1800, 22000, 170000, 220000], "Ru from the precursor alone, if its residues can form solids, and its carbon graphite, with no barrier": [0.059, 4.5, 86, 1800, 22000, 170000, 220000], "still_changing_in_the_last_cycle": "325 to 400 °C", "C left in broken ligands by its first dose": [0, 0, 0, 0, 0, 0, 0.009], "at_100_°C_where_the_cycles_give_no_growth": {"left_on_each_nm2": {"H*": 9.8, "Ru(CO)4*": 2.9, "CO*": 1.2}, "most_limiting_step": "CO* → CO(g), in the dose and purge of Ru3(CO)12. Its barrier on the bare face is 2.22 eV. Made ten times faster both ways, it raises the growth a few cycles later from 0.15 to 1, the most of 7 tried that pile up no residue. Over the last 20 of 200 more cycles the mean growth is 1 with that haste, and 0.15 without."}}, "optB88-vdW": {"outcomes": {"50 °C": "no growth of Ru", "75 to 400 °C": "unlimited growth, with solid C favoured", "425 °C": "no growth of Ru, with solid C favoured", "450 to 600 °C": "unlimited growth, with solid C favoured", "625 °C": "the equations couldn't be integrated", "650 °C": "unlimited growth, with solid C favoured"}, "°C": [100, 150, 200, 250, 300, 350, 400], "Ru in a cycle": [0.41, 6.0, 120, 1600, 12000, 200, 360], "Ru from the precursor alone, with no sink for its carbon": [2.2, 130, 3200, 42000, 250000, 200000, 140000], "Ru from the precursor alone, if its residues can form solids, and its carbon graphite, with no barrier": [2.2, 130, 3200, 42000, 250000, 200000, 140000], "still_changing_in_the_last_cycle": "75, 350 to 375 and 500 to 525 °C", "C left in broken ligands by its first dose": [0, 0, 0, 0, 0, 0, 0], "at_50_°C_where_the_cycles_give_no_growth": {"left_on_each_nm2": {"CO*": 12, "H*": 3.9}, "most_limiting_step": "CO* → CO(g), in the dose and purge of Ru3(CO)12. Its barrier on the bare face is 1.99 eV. Made ten times faster both ways, it raises the growth a few cycles later from 0.04 to 0.23, the most of 10 tried that pile up no residue. Over the last 20 of 200 more cycles the mean growth is 0.23 with that haste, and 0.04 without."}}, "RPBE": {"outcomes": {"50 to 75 °C": "unlimited growth", "100 to 650 °C": "unlimited growth, with solid C favoured"}, "°C": [100, 150, 200, 250, 300, 350, 400], "Ru in a cycle": [1200, 14000, 89000, 160000, 150000, 140000, 140000], "Ru from the precursor alone, with no sink for its carbon": [1200, 21000, 140000, 160000, 150000, 140000, 140000], "Ru from the precursor alone, if its residues can form solids, and its carbon graphite, with no barrier": [1200, 21000, 140000, 160000, 150000, 140000, 140000], "still_changing_in_the_last_cycle": "175 to 200 °C", "C left in broken ligands by its first dose": [0, 0, 0, 0, 0, 0, 0]}, "rev-vdW-DF2, if every adsorbate crowds every other": {"50 °C": "no growth of Ru", "75 °C": "unlimited growth", "100 to 325 °C": "unlimited growth, with solid C favoured", "350 to 425 °C": "no growth of Ru, with solid C favoured", "450 to 625 °C": "unlimited growth, with solid C favoured", "650 °C": "the equations couldn't be integrated"}}, "one_simulated_cycle": {"about": "Cycle 44 of rev-vdW-DF2's simulation at 75 °C, on each nm². Only the largest amounts are given.", "doses": [{"dose": "Ru3(CO)12", "gases_given_off_less_taken_up": {"CO(g)": 1.4, "H2(g)": 0.67, "Ru3(CO)12(g)": -0.12}, "left_after_its_purge": {"CO*": 11, "H*": 4.0, "Ru(CO)4*": 0.3}}, {"dose": "chd", "gases_given_off_less_taken_up": {"chd(g)": -8600000, "C6H6(g)": 8600000, "H2(g)": 8600000, "cyclo[CH2CH2CH2CH2CHCH](g)": 0.2, "CO(g)": 0.094}, "left_after_its_purge": {"CO*": 12, "H*": 5.3}}]}, "simulated_window_up_to_400_°C": {"rev-vdW-DF2": "none", "r²SCAN+rVV10": "none", "optB88-vdW": "none", "RPBE": "none", "agreement": "No functional has one.", "rev-vdW-DF2, if every adsorbate crowds every other": "none"}}